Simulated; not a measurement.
{"formula": "CaMgSi", "space_group": "Pnma", "property": "point defect", "of": {"defect": "interstitial Mg"}, "method": {"name": "r²SCAN supercell at one k-point, searched from several starting structures in PBEsol, corrected for its size, and set against HSE06's band edges", "program": "VASP 6.6.1, with our DFT code for the band edges and the permittivity, and pydefect 0.10.1 for the correction", "known_error": "This sort of defect wasn't checked systematically, but donors' levels deeper than 0.1 eV were 0.4 eV from measured ones on average, and anion vacancies' 0.6 eV; formation energies were 0.5 eV off for Schottky and Frenkel pairs, nearly all in halides, and a like calculation of neutral oxygen vacancies was 0.8 eV off."}, "notes": ["Only its likeliest places were calculated, so a lower one may have been missed. Only the nearest neighbours are listed, so longer bonds may be left out."], "caution": "Some of these results are doubtful; see the notes after them.", "values": {"host_band_gap_eV": 0.29, "stable_charges": [2, 1, 0], "further_charges_may_be_stable": true, "transition_levels": [{"charges": "+2/+1", "above_valence_band_eV": 0.24, "below_conduction_band_eV": 0.05, "kind": "shallow donor"}, {"charges": "+1/0", "above_valence_band_eV": 0.28, "below_conduction_band_eV": 0.01, "kind": "shallow donor"}], "formation_energy_with_fermi_level_at_valence_band_top_eV": {"+2": 2.41, "+1": 2.65, "0": 2.93}, "formation_energy_with_fermi_level_in_mid_gap_eV": 2.7, "growth_for_these_energies": {"favours_the_defect": "most", "chemical_potentials_from_elements_at_0_K_eV": {"Mg": 0.0}, "in_equilibrium_with": ["elemental Mg"]}, "opposite_growth": {"chemical_potentials_from_elements_at_0_K_eV": {"Mg": -0.29}, "in_equilibrium_with": ["solid CaSi from the Materials Project"], "adds_to_formation_energy_eV": 0.29}}, "structure": {"cell": {"a": 7.473, "b": 4.426, "c": 8.272}, "sites": [["Ca", "4c", 0.0189, 0.25, 0.1811], ["Mg", "4c", 0.1435, 0.25, 0.5639], ["Si", "4c", 0.271, 0.25, 0.8861]], "relaxed_in": "r²SCAN", "starting_structure": "a measured one from the Crystallography Open Database"}, "ground_state": {"method": "r²SCAN", "program": "our DFT code", "energy_above_hull_meV_per_atom": 0, "magnetic_order": "none"}, "notes_on_the_results": {"notes": ["Charges from +2 to 0 were calculated, in a supercell of 48 atoms whose images lie 11.1 Å apart. There, at one mean-value k-point, away from Γ, VASP relaxed six defect structures with PBEsol, and then, with r²SCAN, the best at each charge that the defect held. A relaxation stops, often at its first step in the second functional, once it is predicted to gain under 4 meV more in the first or 8 meV in the second, and that gain is counted. One that runs out of steps may have up to 50 meV left. The size correction (after Kumagai and Oba) uses a static permittivity of 24 to 28 by axis, from our DFT code's perturbation theory with r²SCAN. That functional gives this crystal a direct gap of only 0.18 eV, so the permittivity is a rough one, from a coarse k-mesh that avoids the points of high symmetry.", "Aligned by the mean electrostatic potential, HSE06's valence-band top lies 0.13 eV below r²SCAN's, and its conduction-band bottom 0.01 eV above r²SCAN's, whose gap is 0.16 eV with the supercell's settings. Unless it is said below, a deep level stays put while those edges move, so its depth changes by that edge's shift.", "The level (+2/+1) is shallow: no deeper state of its electron was found by a search that began in PBEsol, and a hydrogen-like model with a calculated band mass of 0.61 free-electron masses binds it by roughly 0.049 eV. The level (+1/0) is shallow: no deeper state of its electron was found by a search that began in PBEsol, and a hydrogen-like model with a calculated band mass of 0.61 free-electron masses binds it by roughly 0.012 eV.", "At a charge of +2, it has 1 Mg at 2.55 Å, 4 Si at 2.61 to 2.97 Å and 3 Ca at 2.80 Å.", "No run was made at a negative charge, since the search stops where PBEsol shows no level of the defect's own for more electrons, so such a state isn't ruled out.", "The remaining notes are on the crystal's structure and ground state.", "Learned potentials relaxed some other structures of this formula and put them higher, and DFT didn't calculate them, so one may still be lower.", "In r²SCAN, a gap as narrow as this crystal's is often half the real one, or less."]}, "run_times": {"this_property": ["Our DFT code, r²SCAN single point (12 atoms, 45 k-points): 5 s on 4 vCPUs (AMD EPYC).", "Our DFT code, HSE06 single point with band energies, 3 runs (12 atoms, 54 k-points): from 68 s (bands at 2 k-points) to 87 s (bands at 4 k-points) on 16 vCPUs (AMD EPYC), summing to 3.8 min.", "Our DFT code, r²SCAN single point with band energies (12 atoms, 72 k-points, bands at 4 k-points): 8 s on 4 vCPUs (AMD EPYC).", "Our DFT code, r²SCAN DFPT permittivity and Born charges with their ground state (12 atoms, 45 k-points): 84 s on 16 vCPUs (AMD EPYC).", "Our DFT code, r²SCAN DFPT Γ-point phonons with their ground state (12 atoms, 45 k-points): 5.2 min on 16 vCPUs (AMD EPYC).", "pydefect, finite-size charge corrections, 5 runs: 2 to 3 s each on 4 vCPUs, summing to 11 s.", "Its runs, timed or not, include those on the perfect crystal, and any on an element, but not those behind its hull of competing phases."]}}